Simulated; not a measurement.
{"formula": "Sr5Zn5Ga2", "space_group": "C2/m", "property": "plasma frequency and Fermi velocity", "method": {"name": "r²SCAN", "program": "The DFT code and BoltzTraP2 26.3.1", "known_error": "In our tests on 28 metals, its plasma frequencies missed the measured ones by 13% in the median and were mostly too high, most of all in the magnets Fe and FeSn, at 1.7 and 2.6 times the measured."}, "notes": ["BoltzTraP2 interpolated the bands from 3727 irreducible k-points. The sums over the Fermi surface are at 300 K, without spin–orbit coupling. The plasma frequency is Drude's, unscreened. All electrons are taken to have one mean free path λ, which isn't calculated. Correlations that make electrons heavier are left out."], "values": {"plasma_frequency_eV": 3.17, "rms_fermi_velocity_1e5_m_per_s": 4.02, "resistivity_times_mean_free_path_1e-16_ohm_m2": 20.9, "lowest_plasma_frequency_eV": 3.11, "highest_plasma_frequency_eV": 3.23, "resistivity_times_mean_free_path_along_best_axis_1e-16_ohm_m2": 18.9, "resistivity_times_mean_free_path_along_worst_axis_1e-16_ohm_m2": 22.6}, "structure": {"cell": {"a": 16.502, "b": 4.456, "c": 12.479, "beta": 132.06}, "sites": [["Sr", "2a", 0, 0, 0], ["Sr", "4i", 0.1067, 0, 0.4175], ["Sr", "4i", 0.1967, 0, 0.8179], ["Zn", "2d", 0, 0.5, 0.5], ["Zn", "4i", 0.2521, 0, 0.326], ["Zn", "4i", 0.4515, 0, 0.1552], ["Ga", "4i", 0.3461, 0, 0.737]], "relaxed_in": "r²SCAN", "starting_structure": "a calculated one from the Alexandria database"}, "ground_state": {"method": "r²SCAN", "program": "dft", "energy_above_hull_meV_per_atom": 78, "magnetic_order": "none"}, "notes_on_the_results": {"notes": ["The plasma frequency is 3.23 eV along b, 3.18 at 6° from [10−1] and 3.11 at 15° from [101], with a root mean square of 3.17. On their own k-mesh, these sums have 0.68 states per eV and atom at the Fermi level.", "The resistivity times λ is 18.9 × 10⁻¹⁶ Ω m² along b, 21.5 at 7° from c and 22.6 at 7° from the normal to the bc plane, with a harmonic mean of 20.9."]}, "run_times": {"this_property": ["r²SCAN single point with band energies, 10 runs (12 atoms, 160 k-points): from 16 s (bands at 320 k-points) to 1.8 min (bands at 1,271 k-points) on 16 vCPUs, summing to 7.4 min.", "BoltzTraP2, band interpolation and Boltzmann transport, 4 runs (12 atoms): from 4 s (7 bands, 69 irreducible k-points) to 12 s (9 bands, 1,271 irreducible k-points) on 4 vCPUs (AMD EPYC), summing to 26 s.", "BoltzTraP2, band interpolation and Boltzmann transport (12 atoms, 9 bands, 3,727 irreducible k-points): 34 s on 32 vCPUs (Intel Xeon).", "Together these used 2.3 vCPU-hours."]}}